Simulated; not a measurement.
{"formula": "C16H18NPS2", "space_group": "P-1", "property": "spin–orbit splittings at the band edges", "method": {"name": "r²SCAN with spin–orbit coupling", "program": "dft", "known_error": "In our tests on 11 semiconductors with no atom heavier than tellurium, r²SCAN's split-off energies were typically 5% under the measured ones (in Carrier and Wei, arXiv:cond-mat/0403409), while its gaps are usually too narrow, and its spin splittings have had only one test against measurement (Sakano et al., arXiv:1205.3005)."}, "notes": ["The bands, and so the gap, were made self-consistent with spin–orbit coupling, with no atom moved.", "The crystal has an inversion, which with time reversal keeps every level twofold, so no band's spins are split.", "Coordinates of k are in the reciprocal axes of the conventional cell.", "The remaining notes are on the crystal's structure and ground state.", "In a crystal of molecules, the gap in r²SCAN+rVV10 was typically 35 to 45% narrower than by G₀W₀ in our tests."], "structure": {"cell": {"a": 8.564, "b": 9.007, "c": 11.511, "alpha": 87.79, "beta": 78.54, "gamma": 63.53}, "sites": [["C", "2i", 0.0038, 0.2758, 0.4177], ["C", "2i", 0.0205, 0.6737, 0.4535], ["C", "2i", 0.158, 0.1041, 0.3813], ["C", "2i", 0.1816, 0.5581, 0.1397], ["C", "2i", 0.1916, 0.7083, 0.134], ["C", "2i", 0.211, 0.7114, 0.7031], ["C", "2i", 0.2637, 0.2157, 0.8947], ["C", "2i", 0.2745, 0.2118, 0.7726], ["C", "2i", 0.2984, 0.0713, 0.9554], ["C", "2i", 0.3028, 0.4239, 0.1891], ["C", "2i", 0.3237, 0.7237, 0.1782], ["C", "2i", 0.325, 0.0631, 0.7103], ["C", "2i", 0.346, 0.9225, 0.8943], ["C", "2i", 0.3617, 0.9181, 0.7711], ["C", "2i", 0.4355, 0.4396, 0.2336], ["C", "2i", 0.4445, 0.5905, 0.2289], ["H", "2i", 0.0264, 0.3663, 0.3593], ["H", "2i", 0.0408, 0.7647, 0.3948], ["H", "2i", 0.0991, 0.3323, 0.5599], ["H", "2i", 0.0783, 0.5452, 0.1065], ["H", "2i", 0.0966, 0.8125, 0.0949], ["H", "2i", 0.1346, 0.5526, 0.4286], ["H", "2i", 0.1381, 0.0111, 0.4378], ["H", "2i", 0.1694, 0.0695, 0.2892], ["H", "2i", 0.2532, 0.7207, 0.5274], ["H", "2i", 0.2284, 0.3316, 0.9422], ["H", "2i", 0.2823, 0.1035, 0.3915], ["H", "2i", 0.2428, 0.3253, 0.7259], ["H", "2i", 0.2882, 0.0751, 0.0507], ["H", "2i", 0.2927, 0.3078, 0.1935], ["H", "2i", 0.3341, 0.8395, 0.1737], ["H", "2i", 0.339, 0.0584, 0.6146], ["H", "2i", 0.3723, 0.8103, 0.9416], ["H", "2i", 0.4546, 0.3957, 0.7356], ["P", "2i", 0.4246, 0.7271, 0.6877], ["N", "2i", 0.1626, 0.7202, 0.6003], ["S", "2i", 0.1018, 0.6982, 0.836], ["S", "2i", 0.4698, 0.2748, 0.4806]], "relaxed_in": "r²SCAN+rVV10", "starting_structure": "a measured one from the Crystallography Open Database"}, "values": {"r²SCAN_gap_without_the_coupling_eV": 2.67, "r²SCAN_gap_with_the_coupling_eV": 2.67, "valence_top_at": "zone-boundary point k = (0.5, 0.5, 0)", "conduction_bottom_at": "zone-boundary point k = (0.5, 0, 0)", "valence_spin_splitting_meV": 0, "valence_spin_splitting_coefficient_α_eV_Å": 0, "conduction_spin_splitting_meV": 0, "conduction_spin_splitting_coefficient_α_eV_Å": 0}, "ground_state": {"method": "r²SCAN+rVV10", "program": "dft", "energy_above_hull_meV_per_atom": 148, "magnetic_order": "none"}, "notes_on_the_results": {"notes": ["Without the coupling, neither edge is a threefold level that lies clear of the other bands, so no split-off energy is given."]}, "run_times": {"this_property": ["r²SCAN single point, 2 runs (76 atoms): 10 s (18 k-points) and 25 s (60 k-points) on 16 vCPUs (AMD EPYC).", "r²SCAN single point with band energies, 3 runs (76 atoms, 18 k-points): from 17 s (bands at 30 k-points) to 52 s (bands at 96 k-points) on 16 vCPUs (AMD EPYC), summing to 1.8 min.", "r²SCAN+SOC single point with band energies (76 atoms, 18 k-points, with a search for the band edges over many further k-points): 31 s on 16 vCPUs (AMD EPYC).", "Together these used 47 vCPU-minutes."]}}